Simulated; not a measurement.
{"formula": "CuGaSeS", "space_group": "Cc", "property": "Raman spectrum", "method": {"name": "harmonic modes at Γ, from force constants, Born charges and Raman tensors by perturbation theory in r²SCAN, with Placzek's formula for a powder's areas at 532 nm and 300 K, off resonance", "program": "The DFT code, with our own scripts for the modes, their symmetries and their areas", "known_error": "In our tests on 40 insulators, half of 110 measured Raman lines were met within 1.4%, and nine in ten within 7%; the line of largest area was the one that is measured strongest in 8 of 10 crystals (whose spectra we took from memory), and no efficiency was set against a measured one."}, "notes": ["Strongest means of largest area. Widths aren't calculated, and a narrow line may stand taller.", "Only a few kinds of bond are examined in naming a mode's motion, so it may also stretch others.", "Copper's filled 3d levels lie too high in r²SCAN, which often makes the gap far too narrow, so the electrons' response may be several times too large.", "Stability away from Γ wasn't calculated.", "The remaining notes are on the crystal's structure and ground state.", "r²SCAN puts Cu's and Ag's filled d levels too high, so such a compound's gap is typically 0.6 to 1.1 eV too narrow, and can close."], "caution": "Some of these results are doubtful; see the notes after them.", "values": {"lines_allowed_by_symmetry": 21, "strongest_line_cm-1": 220, "strongest_line_percent_of_area": 42, "strongest_line_efficiency_1e-9_per_cm_per_sr": 6400, "total_efficiency_1e-9_per_cm_per_sr": 15000, "lines": [{"frequency_cm-1": 74, "symmetry": "A′", "area_percent_of_strongest": 1, "kinetic_energy_and_motion": "Cu 61%, Se 20%"}, {"frequency_cm-1": 74, "symmetry": "A″", "area_percent_of_strongest": 3, "kinetic_energy_and_motion": "Cu 63%, Se 22%"}, {"frequency_cm-1": 95, "symmetry": "A′", "area_percent_of_strongest": 2, "kinetic_energy_and_motion": "Cu 53%, Ga 29%"}, {"frequency_cm-1": 98, "symmetry": "A″", "area_percent_of_strongest": "<1", "kinetic_energy_and_motion": "Cu 59%, Ga 24%"}, {"frequency_cm-1": 109, "symmetry": "A′", "area_percent_of_strongest": "<1", "kinetic_energy_and_motion": "Ga 55%, Cu 22%"}, {"frequency_cm-1": 110, "symmetry": "A″", "area_percent_of_strongest": 2, "kinetic_energy_and_motion": "Ga 42%, Cu 33%, Se 17%"}, {"frequency_cm-1": 153, "symmetry": "A″", "area_percent_of_strongest": 4, "kinetic_energy_and_motion": "Cu 57%, Se 23%, Ga 20%"}, {"frequency_cm-1": 156, "symmetry": "A′", "area_percent_of_strongest": 12, "kinetic_energy_and_motion": "Cu 59%, Ga 20%, Se 19%"}, {"frequency_cm-1": 181, "symmetry": "A′", "area_percent_of_strongest": 19, "kinetic_energy_and_motion": "Se 62%, Cu 32%"}, {"frequency_cm-1": 186, "symmetry": "A″", "area_percent_of_strongest": 10, "kinetic_energy_and_motion": "Se 75%, Cu 23%"}, {"frequency_cm-1": 190, "symmetry": "A″", "area_percent_of_strongest": 1, "kinetic_energy_and_motion": "Ga 55%, Cu 32%"}, {"frequency_cm-1": 220, "symmetry": "A′", "area_percent_of_strongest": 100, "kinetic_energy_and_motion": "Se 53%, Ga 34%"}, {"frequency_cm-1": 229, "symmetry": "A″", "area_percent_of_strongest": "<1", "kinetic_energy_and_motion": "Se 70%, Ga 25%"}, {"frequency_cm-1": 241, "symmetry": "A′", "area_percent_of_strongest": "<1", "kinetic_energy_and_motion": "Se 47%, Ga 44%"}, {"frequency_cm-1": 249, "symmetry": "A″", "area_percent_of_strongest": "<1", "kinetic_energy_and_motion": "Ga 60%, Se 40%"}, {"frequency_cm-1": 279, "symmetry": "A′", "area_percent_of_strongest": 26, "kinetic_energy_and_motion": "S 74%, Cu 16%; stretches Cu–S"}, {"frequency_cm-1": 284, "symmetry": "A″", "area_percent_of_strongest": 6, "kinetic_energy_and_motion": "S 89%; stretches Cu–S"}, {"frequency_cm-1": 312, "symmetry": "A′", "area_percent_of_strongest": 41, "kinetic_energy_and_motion": "S 76%, Ga 22%; stretches Ga–S"}, {"frequency_cm-1": 331, "symmetry": "A″", "area_percent_of_strongest": 2, "kinetic_energy_and_motion": "S 82%, Ga 16%; stretches Ga–S"}, {"frequency_cm-1": 338, "symmetry": "A″", "area_percent_of_strongest": 4, "kinetic_energy_and_motion": "S 83%, Ga 16%; stretches Ga–S"}, {"frequency_cm-1": 340, "symmetry": "A′", "area_percent_of_strongest": 2, "kinetic_energy_and_motion": "S 80%, Ga 19%; stretches Ga–S"}], "optical_modes_by_where_symmetry_allows_them": {"Raman and infrared": "10A′ + 11A″"}, "mean_electronic_permittivity": 8.35}, "structure": {"cell": {"a": 7.725, "b": 7.727, "c": 6.614, "beta": 125.33}, "sites": [["Cu", "4a", 0, 0.1403, 0], ["Ga", "4a", 0.0201, 0.3806, 0.5007], ["Se", "4a", 0.1366, 0.1216, 0.7502], ["S", "4a", 0.139, 0.3764, 0.2509]], "relaxed_in": "r²SCAN", "starting_structure": "a calculated one from the Open Quantum Materials Database"}, "ground_state": {"method": "r²SCAN", "program": "dft", "energy_above_hull_meV_per_atom": 5, "magnetic_order": "none"}, "notes_on_the_results": {"notes": ["In the vibration at 220 cm⁻¹, with the largest move of an atom taken as 0.1 Å, the first-order changes of length include +0.05 Å for Cu–S (2.27 to 2.28 Å long), −0.11 Å for Ga–Se (2.41 to 2.42 Å long) and +0.05 to +0.06 Å for Cu–Se (2.43 Å long).", "With a least direct gap of only 0.90 eV in r²SCAN, the Raman strengths are rough, and in our test a gap of 1.2 eV gave ZnO the wrong strongest line. They grow fast as a gap narrows, so any error in the gap shows in them, and a laser of 2.33 eV that is near the real gap, or above it, gives other strengths, by resonance.", "Polar modes are given at their transverse frequencies, with only the Raman area that is scattered within about 15 cm⁻¹ of those. Their longitudinal and oblique waves scatter at other frequencies, up to 367 cm⁻¹, and are left out of the lines, the total and the shares."]}, "run_times": {"this_property": ["r²SCAN DFPT Γ-point phonons, permittivity and Born charges with their ground state (8 atoms, 128 k-points, further k-points of its own for the field's response): 87 s on 16 vCPUs (AMD EPYC).", "r²SCAN DFPT Raman tensors and χ⁽²⁾ with their ground state (8 atoms, 100 k-points, 1,210-point k-mesh for the density and further k-points of its own for the field's response): 21 min on 16 vCPUs (Intel Xeon).", "Together these used 6.1 vCPU-hours."]}}